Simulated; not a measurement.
{"formula": "Te2O3F2", "space_group": "P-1", "property": "band gap under pressure", "method": {"name": "r²SCAN+rVV10, from cells of slightly less and more volume with the shape and atoms relaxed, at 0 K", "program": "dft", "known_error": "In our tests of r²SCAN on nine mostly stiff crystals without moments, the gap's dE/d ln V was on average 1.0 eV from the measured one and its dE/dP 7 meV per GPa, though a soft crystal's error per GPa can be many times that."}, "notes": ["Its molecules, chains or layers are only weakly bound to one another, so the modulus, and any slope per GPa, is rough.", "The slopes leave out spin–orbit coupling, which can change them.", "The remaining notes are on the crystal's structure and ground state.", "The gap in r²SCAN+rVV10 is typically 20 to 30% too narrow, by our tests."], "caution": "Some of these results are doubtful; see the notes after them.", "values": {"gap_slope_with_pressure_meV_per_GPa": -29.9, "gap_slope_with_log_volume_eV": 0.99, "least_direct_gap_slope_with_log_volume_eV": 0.59, "hydrostatic_bulk_modulus_GPa": 33.1}, "structure": {"cell": {"a": 5.072, "b": 6.225, "c": 6.821, "alpha": 98.32, "beta": 110.6, "gamma": 92.58}, "sites": [["Te", "2i", 0.1189, 0.4026, 0.2151], ["Te", "2i", 0.3639, 0.028, 0.7552], ["O", "2i", 0.0103, 0.8726, 0.7044], ["O", "2i", 0.14, 0.6838, 0.0665], ["O", "2i", 0.3874, 0.1504, 0.07], ["F", "2i", 0.1763, 0.4606, 0.708], ["F", "2i", 0.3897, 0.802, 0.5223]], "relaxed_in": "r²SCAN+rVV10", "starting_structure": "a calculated one from the Materials Project"}, "ground_state": {"method": "r²SCAN+rVV10", "program": "dft", "energy_above_hull_meV_per_atom": 0, "band_gap_eV": 3.82, "band_gap_with_spin_orbit_eV": 3.75, "magnetic_order": "none"}, "notes_on_the_results": {"notes": ["With 2% less and more volume (steps of 0.02 in ln V), and the shape and atoms relaxed, the pressure changes by +0.72 and −0.60 GPa, which is a bulk modulus of 33.1 GPa. Each 1% of volume changes a by 0.44%, b by 0.24% and c by 0.28%, and the angles too.", "The r²SCAN+rVV10 gap changes by −20 meV when squeezed and by +20 meV when stretched, so dE/d ln V is 0.99 eV and dE/dP is −29.9 meV per GPa.", "The least direct gap changes by −12 meV when squeezed and by +12 meV when stretched, so its dE/d ln V is 0.59 eV and its dE/dP is −17.8 meV per GPa.", "A slope of under 1 eV in the volume is within the method's error, so even its sign is unsure."]}, "run_times": {"this_property": ["r²SCAN+rVV10 relaxation in a fixed cell, 11 runs (14 atoms, 210 k-points): from 13 s (1 step) to 1.8 min (10 steps) on 16 vCPUs, summing to 9.7 min.", "r²SCAN+rVV10 single point with band energies, 3 runs (14 atoms, 48 k-points, bands at 87 k-points): 6 to 9 s each on 16 vCPUs (AMD EPYC), summing to 21 s.", "Together these used 2.7 vCPU-hours."]}}